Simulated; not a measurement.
{"formula": "K4AuBrCl2", "space_group": "P2/m", "property": "refractive index and optical absorption", "method": {"name": "r²SCAN+rVV10 by independent particles, moved to HSE06's gap, without excitons, local fields, phonons or spin–orbit coupling", "program": "dft", "known_error": "In our tests on 54 crystals with direct gaps over 1.2 eV, it missed the refractive index measured below the gap by 3% on average, while Abbe numbers were about a quarter too high, and absorption near the edge was often only half the measured."}, "notes": ["If p, d or f levels of Au form a band edge, spin–orbit coupling mixes them, which can shrink the spread between polarisations.", "The onsets share the error of HSE06's gap. In our tests on 150 semiconductors to which it gave 1 to 4 eV, HSE06 missed the measured gap by 0.3 eV on average, and was up to about 1 eV too narrow in ionic ones.", "Coordinates of k are in the reciprocal axes of the conventional cell.", "The remaining notes are on the crystal's structure and ground state.", "In our tests on compounds of Rh, Ir, Pd, Pt or Au with oxygen or a halogen, the gap in r²SCAN+rVV10 was typically 30 to 50% narrower than HSE06's, which may itself be too wide.", "With spin–orbit coupling a gap in r²SCAN+rVV10 is usually too narrow, so it needn't be nearer the real one than the gap without."], "caution": "Some of these results are doubtful; see the notes after them.", "structure": {"cell": {"a": 7.826, "b": 4.493, "c": 7.88, "beta": 109.15}, "sites": [["K", "2m", 0.2468, 0, 0.7365], ["K", "2n", 0.2569, 0.5, 0.2653], ["Au", "1a", 0, 0, 0], ["Br", "1e", 0.5, 0.5, 0], ["Cl", "1f", 0, 0.5, 0.5], ["Cl", "1g", 0.5, 0, 0.5]], "relaxed_in": "r²SCAN+rVV10", "starting_structure": "a calculated one from the Alexandria database"}, "values": {"refractive_index_at_long_wavelengths": 1.75, "electronic_permittivity": 3.07, "refractive_index_at_589_nm": 1.81, "refractive_index_at_589_nm_by_polarisation": {"nearly perpendicular to the ab plane": 1.8, "at 8° from a": 1.8, "along b": 1.84}, "birefringence_at_long_wavelengths": 0.025, "birefringence_at_589_nm": 0.045, "abbe_number": 16, "onset_of_direct_absorption_at_1_per_μm_eV": 3.73, "onset_above_band_gap_eV": 0.0, "onset_of_direct_absorption_at_10_per_μm_eV": 3.9, "direct_absorption_at_589_nm_per_μm": 0, "efficiency_of_an_ideal_solar_cell_0.5_μm_thick_by_direct_absorption_percent": 0.4}, "ground_state": {"method": "r²SCAN+rVV10", "program": "dft", "energy_above_hull_meV_per_atom": 41, "magnetic_order": "none"}, "notes_on_the_results": {"notes": ["Every transition is moved up by 0.24 eV, which makes the least direct gap 3.73 eV, as in HSE06. That is also its band gap.", "The transition across r²SCAN+rVV10's least direct gap, at the zone-boundary point k = (0, 0.5, 0), is allowed: its Kane energy 2|p|²/m is 3.31 eV, as a mean over polarisations.", "Some polarisation reaches 1 per μm at 3.73 eV, and at 4.45 eV all of them do, a spread of 0.72 eV. The first polarisation lies along b and the last along c, 90° apart.", "Up to 11 eV, the mean ε₂, smoothed by 0.1 eV, has peaks of 1.5 at 4.1 eV, 4.6 at 5.1 eV, 2.6 at 6.0 eV and 2.2 at 8.7 eV.", "Spin–orbit coupling, which is left out, narrows the least direct gap by 0.08 eV, and may move the onsets by as much."]}, "run_times": {"this_property": ["HSE06 single point with band energies (8 atoms, 30 k-points, bands at 6 k-points): 25 s on 16 vCPUs (Intel Xeon).", "r²SCAN+rVV10 single point with independent-particle optics (8 atoms, 60 k-points, 30-point k-mesh for the optics, 84 bands, k·p interpolation between the k-points): 49 s on 4 vCPUs (Intel Xeon).", "r²SCAN+rVV10 single point with independent-particle optics (8 atoms, 60 k-points, 1 k-point for the optics, 19 empty bands): 39 s on 4 vCPUs (Intel Xeon).", "Together these used 13 vCPU-minutes."]}}